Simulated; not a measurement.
{"formula": "AsSe2", "space_group": "C2", "property": "point defect", "of": {"defect": "P on Se's site", "site": ["Se", "4c", 0.0333, 0.2789, 0.932]}, "method": {"name": "DD-RSH-CAM supercell at one k-point, with the atoms held where r²SCAN+rVV10 left them after a search in PBEsol, and corrected for its size", "program": "VASP 6.6.1, with our DFT code for the band gap and the permittivities, and pydefect 0.10.1 for the correction", "known_error": "Four deep acceptors' levels were 0.4 to 1.2 eV deeper than measured."}, "notes": ["Only the nearest neighbours are listed, so longer bonds may be left out.", "The remaining notes are on the crystal's structure and ground state.", "The gap in r²SCAN+rVV10 is typically 20 to 30% too narrow, by our tests."], "values": {"host_band_gap_eV": 1.83, "stable_charges": [1, -1], "transition_levels": [{"charges": "+1/-1", "above_valence_band_eV": 0.66, "below_conduction_band_eV": 1.17}]}, "structure": {"cell": {"a": 15.449, "b": 4.167, "c": 11.925, "beta": 124.1}, "sites": [["As", "4c", 0.1322, 0, 0.4403], ["As", "4c", 0.1841, 0.9133, 0.059], ["Se", "4c", 0.0333, 0.2789, 0.932], ["Se", "4c", 0.0916, 0.3678, 0.5662], ["Se", "4c", 0.168, 0.7924, 0.8515], ["Se", "4c", 0.2039, 0.3793, 0.3512]], "relaxed_in": "r²SCAN+rVV10", "starting_structure": "a calculated one from the Alexandria database"}, "ground_state": {"method": "r²SCAN+rVV10", "program": "our DFT code", "energy_above_hull_meV_per_atom": 15, "magnetic_order": "none"}, "notes_on_the_results": {"notes": ["Charges from +1 to −1 were calculated, in a supercell of 48 atoms whose images lie 9.9 Å apart. There, at one mean-value k-point, away from Γ, VASP relaxed ten defect structures with PBEsol, and then, with r²SCAN+rVV10, the best at each charge that the defect held. A relaxation stops, often at its first step in the second functional, once it is predicted to gain under 4 meV more in the first or 8 meV in the second, and that gain is counted. One that runs out of steps may have up to 50 meV left. The size correction (after Kumagai and Oba) uses a static permittivity of 7.4 to 18.3 by axis. Of three sites it is on the one that is lowest at a charge of −1, by 0.32 and 0.35 eV in PBEsol. Its other charges were started only there, and on another site its levels may differ. Of the four sites that Se has, only three were calculated.", "VASP then ran DD-RSH-CAM on two of the defect's structures and on the perfect cell, with the atoms held. Those are the states that were stable in r²SCAN or might become so, and the hybrid hasn't tested any other charge. The valence-band top is the perfect cell's highest level, moved by r²SCAN's step from its k-point to the true top, and the gap of 1.8 eV is DD-RSH-CAM's by our DFT code. DD-RSH-CAM's share of exact exchange falls from 100% at short range to 10% at long range, which is the inverse of the crystal's electronic permittivity, and is half way between at 0.4 Å.", "As the Fermi level rises through the gap, the defect's charge goes from +1 to −1. (+1/−1) lies 0.66 eV above the valence-band top and 1.17 eV below the conduction-band bottom. It takes more than one electron at once (negative U), and there the charge 0 lies 0.62 eV higher by a hydrogen-like estimate.", "Counting from the valence-band top, the study from r²SCAN+rVV10's energies, in HSE06's gap of 1.8 eV, has (+1/−1) at 0.44 eV. That puts (+1/−1) 1.32 eV below HSE06's conduction-band bottom.", "At a charge of −1, it has 1 Se at 2.29 Å and 2 As at 2.38 to 2.43 Å, where Se had 1 Se at 2.36 Å and 1 As at 2.47 Å. At a charge of +1, it has 2 Se at 2.26 to 2.44 Å and 1 As at 2.41 Å, where Se had 1 Se at 2.36 Å and 1 As at 2.47 Å, and lies 1.2 Å off the site."]}, "run_times": {"this_property": ["Our DFT code, r²SCAN DFPT permittivity and Born charges with their ground state (12 atoms, 80 k-points, further k-points of its own for the field's response): 67 s on 16 vCPUs (AMD EPYC).", "Our DFT code, RPA@r²SCAN dielectric matrix at one q-point with its ground state (12 atoms, 3 k-points, 1,326 empty bands, 150 eV screening cutoff): 55 s on 16 vCPUs (AMD EPYC).", "Our DFT code, DD-RSH-CAM single point (12 atoms, 54 k-points): 3.3 min on 16 vCPUs (AMD EPYC).", "Our DFT code, DD-RSH-CAM's screened stand-in single point with band energies (12 atoms, 54 k-points, bands at 6 k-points): 5.1 min on 16 vCPUs (AMD EPYC).", "Our DFT code, r²SCAN single point, 2 runs (12 atoms): 17 s (36 k-points) and 41 s (120 k-points) on 4 vCPUs (AMD EPYC).", "Our DFT code, r²SCAN single point with band energies (12 atoms, 36 k-points, bands at 84 k-points): 17 s on 16 vCPUs (AMD EPYC).", "Our DFT code, r²SCAN single point with band energies, 4 runs (12 atoms): from 14 s (36 k-points, bands at 15 k-points) to 25 s (81 k-points, bands at 4 k-points) on 4 vCPUs (AMD EPYC), summing to 78 s.", "Our DFT code, HSE06 single point with band energies (12 atoms, 54 k-points, bands at 6 k-points): 4.5 min on 16 vCPUs (AMD EPYC).", "Our DFT code, r²SCAN DFPT Γ-point phonons, permittivity and Born charges with their ground state (12 atoms, 80 k-points, further k-points of its own for the field's response): 1.8 min on 16 vCPUs (AMD EPYC).", "pydefect, finite-size charge corrections, 11 runs: 2 to 3 s each on 4 vCPUs (AMD EPYC), summing to 24 s.", "Its runs, timed or not, include those on the perfect crystal, and the semilocal search for the defect's structures."]}}